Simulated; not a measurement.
{"material": "amorphous Zn₀.₇Zr₀.₃O₀.₇₉N₀.₃₄ on GaN", "family": "amorphous insulators on GaN and silicon carbide", "design": {"channel": "GaN", "host": "Zn", "guest": "Zr", "share": 0.3, "nitrogen": 0.3}, "what": "one cell of amorphous Zn₀.₇Zr₀.₃O₀.₇₉N₀.₃₄", "formula": "Zn42Zr18N20O48", "method": "Quenched from the melt with the learned potential PET-MAD, which also gave the vibrations, and relaxed with its cell in r²SCAN (our DFT code). The gap with vibrations is from one snapshot, so its difference from the gap at rest is noisy. A gap is at Γ. It passes over one filled level for every 20 anions, and up to as many empty ones that are spread over fewer than ten atoms. The optical permittivity is from r²SCAN in VASP.", "check_against_measurements": {"summary": "Barriers for holes were compared with 18 photoemission values from three groups, mostly of simple oxides on GaN. A change of insulator within one group's values was 0.63 eV off, against 1.03 eV for predicting no change, but among the metal oxides alone it was hardly better than predicting no change. Barriers for electrons failed the same check (1.6 eV off, no better than no change), and oxynitrides, the interface's own dipole and the other properties are unchecked.", "properties": {"barrier for holes": {"bar": "missed, with an error in a change of 0.63 eV, where 0.5 was allowed and predicting no change gives 1.03", "least_change_taken_as_resolved": "0.65 eV"}}, "failed": {"barrier for electrons": "an error in a change of 1.63 eV, against a bar of 0.50 and 1.60 for predicting no change"}}, "known_limit": "Against 12 measured cases on GaN and SiC, ten of this method's conduction edges were within about 0.8 eV, as often high as low. MgO's was about 3 eV too low, and that of an oxide of Al and Ti 1.5 eV too high. So a change in the barrier for electrons between insulators was no better than predicting none.", "caveats": ["By our own rule, a cell is partly crystallised if its cations' strongest Bragg peak is over half a perfect crystal's. Glassy ones have 0.15 to 0.4 of it, and some lie between.", "The hybrid's gaps of these glasses can miss those of real films by about 2 eV either way. Silica's is 9.9 eV against a measured 8.9 (Afanas'ev and Stesmans, 2000), and MgO's barriers on GaN are 2.3 eV for holes and 0.1 for electrons, against a measured 1.2 and 2.8 (Supardan and colleagues, 2019)."], "quench_ps": 15.3, "partly_crystallised": false, "density_g_cm3": 5.457, "optical_permittivity_zz": 4.985, "gap_ev": {"r2scan": 2.067, "hse06": 3.02, "dielectric_dependent_pbe0": 3.341, "dielectric_dependent_pbe0_with_vibrations": 3.197}, "cations": {"Zn": {"anions_around": 3.69, "median_bond_angstrom": 1.979}, "Zr": {"anions_around": 5.944, "median_bond_angstrom": 2.142}}, "largest_force_left_ev_angstrom": 0.048, "structure_from_learned_potential": {"lattice_angstrom": [[11.837, 0.0, 0.0], [0.0, 11.837, 0.0], [0.0, 0.0, 11.837]], "sites_fractional": [["N", 0.3593, 0.4558, 0.1134], ["Zr", 0.0966, 0.9006, 0.1249], ["Zn", 0.9682, 0.3233, 0.2232], ["O", 0.1895, 0.5895, 0.2939], ["Zn", 0.9389, 0.0089, 0.821], ["Zn", 0.1331, 0.1662, 0.2007], ["O", 0.6949, 0.8599, 0.0651], ["Zn", 0.1104, 0.7237, 0.9057], ["N", 0.3551, 0.3391, 0.3738], ["Zr", 0.4471, 0.1266, 0.8031], ["Zn", 0.0191, 0.5027, 0.7709], ["Zr", 0.1419, 0.1547, 0.9235], ["O", 0.7049, 0.3641, 0.8453], ["O", 0.6116, 0.0609, 0.7971], ["N", 0.404, 0.4535, 0.7828], ["N", 0.5026, 0.0093, 0.0187], ["Zn", 0.4353, 0.309, 0.1126], ["Zn", 0.3228, 0.0449, 0.5757], ["O", 0.2631, 0.9352, 0.1707], ["Zn", 0.1232, 0.5961, 0.4479], ["N", 0.1117, 0.2603, 0.5495], ["N", 0.5868, 0.5594, 0.9242], ["O", 0.3394, 0.1923, 0.6689], ["Zr", 0.9163, 0.0162, 0.3139], ["Zn", 0.4544, 0.5797, 0.7069], ["O", 0.7782, 0.3823, 0.5231], ["Zn", 0.6084, 0.6259, 0.344], ["Zn", 0.3666, 0.6953, 0.2578], ["Zr", 0.0685, 0.5989, 0.1717], ["O", 0.0086, 0.8349, 0.6287], ["O", 0.8158, 0.9873, 0.934], ["O", 0.5418, 0.2654, 0.7457], ["Zn", 0.2526, 0.4569, 0.8403], ["Zr", 0.5366, 0.3776, 0.8881], ["N", 0.927, 0.101, 0.4677], ["Zr", 0.7679, 0.5362, 0.8581], ["O", 0.9578, 0.4284, 0.6398], ["O", 0.6519, 0.1823, 0.5464], ["Zn", 0.3617, 0.1092, 0.0404], ["Zn", 0.0981, 0.1057, 0.4828], ["O", 0.9388, 0.3475, 0.3824], ["N", 0.9634, 0.2146, 0.9466], ["Zn", 0.7921, 0.4271, 0.3497], ["O", 0.7046, 0.5096, 0.6908], ["O", 0.7245, 0.0477, 0.3135], ["O", 0.7265, 0.1523, 0.0949], ["Zn", 0.2185, 0.3703, 0.0925], ["Zn", 0.1347, 0.9369, 0.7045], ["Zn", 0.4072, 0.3415, 0.6604], ["O", 0.7837, 0.7216, 0.5848], ["Zn", 0.2183, 0.2902, 0.438], ["Zr", 0.2424, 0.9657, 0.3528], ["Zn", 0.3409, 0.8982, 0.8337], ["O", 0.079, 0.0743, 0.7698], ["Zn", 0.5739, 0.7044, 0.8682], ["N", 0.4114, 0.0366, 0.4276], ["O", 0.5803, 0.3858, 0.064], ["Zn", 0.5956, 0.7766, 0.1624], ["O", 0.2983, 0.0592, 0.8843], ["O", 0.6269, 0.9494, 0.5709], ["N", 0.0681, 0.429, 0.1264], ["N", 0.0809, 0.7412, 0.0668], ["Zr", 0.8551, 0.8109, 0.0054], ["O", 0.8215, 0.4072, 0.1796], ["Zn", 0.375, 0.1738, 0.3322], ["O", 0.2085, 0.8174, 0.7948], ["Zn", 0.1567, 0.8065, 0.5401], ["Zn", 0.7073, 0.9098, 0.4303], ["O", 0.6075, 0.7818, 0.3985], ["Zn", 0.379, 0.6719, 0.4911], ["Zn", 0.6308, 0.7088, 0.5531], ["O", 0.8849, 0.6179, 0.7479], ["O", 0.4102, 0.9821, 0.7001], ["Zr", 0.9378, 0.2817, 0.5377], ["O", 0.7277, 0.7904, 0.845], ["N", 0.4517, 0.5699, 0.3597], ["O", 0.4824, 0.1788, 0.202], ["O", 0.8615, 0.866, 0.4009], ["N", 0.1825, 0.9671, 0.5329], ["O", 0.9118, 0.924, 0.1369], ["N", 0.438, 0.7218, 0.111], ["O", 0.4451, 0.2405, 0.9418], ["O", 0.9066, 0.4376, 0.8819], ["O", 0.532, 0.917, 0.2317], ["Zr", 0.8429, 0.5465, 0.576], ["Zn", 0.4799, 0.8872, 0.3853], ["N", 0.9645, 0.1529, 0.2075], ["Zr", 0.5084, 0.4061, 0.4011], ["Zn", 0.8015, 0.5652, 0.1429], ["Zn", 0.7133, 0.1905, 0.3941], ["O", 0.9592, 0.8229, 0.8675], ["O", 0.7493, 0.5762, 0.4119], ["O", 0.5312, 0.3962, 0.5636], ["Zr", 0.6344, 0.942, 0.9158], ["Zn", 0.2013, 0.6506, 0.7042], ["O", 0.825, 0.6398, 0.9972], ["O", 0.0634, 0.0163, 0.0053], ["O", 0.9695, 0.6103, 0.478], ["O", 0.6472, 0.3244, 0.3214], ["O", 0.0749, 0.9264, 0.2987], ["Zr", 0.8628, 0.79, 0.7211], ["O", 0.6475, 0.613, 0.1817], ["Zr", 0.8929, 0.0999, 0.0546], ["Zr", 0.5058, 0.5621, 0.0861], ["Zn", 0.6968, 0.3098, 0.1466], ["Zn", 0.1752, 0.2425, 0.6917], ["O", 0.8212, 0.2273, 0.685], ["N", 0.1459, 0.5776, 0.8334], ["Zn", 0.9908, 0.3697, 0.0017], ["N", 0.2061, 0.1368, 0.3415], ["Zn", 0.8668, 0.2754, 0.8314], ["O", 0.3349, 0.8056, 0.3723], ["Zn", 0.5128, 0.8613, 0.6629], ["Zn", 0.9279, 0.9568, 0.5492], ["Zn", 0.8738, 0.7041, 0.3814], ["Zn", 0.5381, 0.0793, 0.5091], ["N", 0.2281, 0.205, 0.0735], ["N", 0.2258, 0.6631, 0.5501], ["O", 0.9209, 0.6386, 0.2355], ["O", 0.1794, 0.3041, 0.8392], ["O", 0.5035, 0.8421, 0.8446], ["Zn", 0.3188, 0.4773, 0.277], ["N", 0.4866, 0.7037, 0.6189], ["Zr", 0.5959, 0.0599, 0.1674], ["O", 0.8377, 0.9651, 0.6933], ["Zn", 0.7176, 0.0713, 0.6654], ["Zn", 0.4075, 0.885, 0.1009], ["Zr", 0.6799, 0.3355, 0.6577]]}, "structure_after_r2scan": {"lattice_angstrom": [[11.74, 0.132, 0.175], [0.132, 11.64, -0.159], [0.175, -0.159, 12.113]], "sites_fractional": [["N", 0.3627, 0.4464, 0.1171], ["Zr", 0.0996, 0.9004, 0.1228], ["Zn", 0.9711, 0.3245, 0.2229], ["O", 0.1963, 0.5899, 0.2878], ["Zn", 0.9248, 0.0553, 0.8144], ["Zn", 0.1383, 0.1635, 0.2033], ["O", 0.6928, 0.8776, 0.0655], ["Zn", 0.1122, 0.7238, 0.9023], ["N", 0.3561, 0.3385, 0.3803], ["Zr", 0.4436, 0.1285, 0.7947], ["Zn", 0.0132, 0.5044, 0.7747], ["Zr", 0.1442, 0.1523, 0.9246], ["O", 0.7002, 0.3757, 0.8384], ["O", 0.6058, 0.0542, 0.7983], ["N", 0.4098, 0.4619, 0.7879], ["N", 0.5007, 0.0046, 0.0225], ["Zn", 0.4418, 0.295, 0.1116], ["Zn", 0.3212, 0.0401, 0.5717], ["O", 0.2641, 0.9331, 0.1716], ["Zn", 0.1274, 0.5922, 0.4416], ["N", 0.1093, 0.2585, 0.5561], ["N", 0.5802, 0.5592, 0.9386], ["O", 0.3392, 0.1952, 0.6671], ["Zr", 0.9152, 0.0165, 0.3124], ["Zn", 0.4654, 0.5825, 0.7031], ["O", 0.7783, 0.3906, 0.5255], ["Zn", 0.6131, 0.6302, 0.3418], ["Zn", 0.362, 0.6896, 0.2489], ["Zr", 0.0768, 0.5988, 0.1685], ["O", 0.0103, 0.8343, 0.6279], ["O", 0.818, 0.9912, 0.9321], ["O", 0.5423, 0.2664, 0.7434], ["Zn", 0.253, 0.4559, 0.8383], ["Zr", 0.5345, 0.3785, 0.8906], ["N", 0.9229, 0.1021, 0.4653], ["Zr", 0.7569, 0.5553, 0.8597], ["O", 0.9519, 0.4292, 0.6456], ["O", 0.6481, 0.1917, 0.5437], ["Zn", 0.363, 0.103, 0.0335], ["Zn", 0.0954, 0.1043, 0.4823], ["O", 0.9435, 0.3459, 0.3831], ["N", 0.9543, 0.2121, 0.9382], ["Zn", 0.7959, 0.4304, 0.3565], ["O", 0.6962, 0.5237, 0.6923], ["O", 0.7267, 0.0418, 0.3139], ["O", 0.7296, 0.1495, 0.1047], ["Zn", 0.221, 0.3673, 0.0875], ["Zn", 0.1271, 0.9353, 0.7028], ["Zn", 0.4046, 0.3462, 0.666], ["O", 0.7887, 0.7319, 0.5932], ["Zn", 0.2187, 0.2892, 0.446], ["Zr", 0.2413, 0.9621, 0.3508], ["Zn", 0.3368, 0.896, 0.8215], ["O", 0.0832, 0.0825, 0.7661], ["Zn", 0.4946, 0.6981, 0.929], ["N", 0.4127, 0.0354, 0.4275], ["O", 0.5872, 0.3754, 0.0649], ["Zn", 0.6032, 0.772, 0.1506], ["O", 0.2985, 0.0588, 0.878], ["O", 0.6295, 0.9573, 0.5728], ["N", 0.0657, 0.4277, 0.1189], ["N", 0.0949, 0.7374, 0.0649], ["Zr", 0.8553, 0.8165, 0.9993], ["O", 0.8219, 0.4091, 0.1893], ["Zn", 0.3782, 0.1705, 0.3326], ["O", 0.2069, 0.8149, 0.7842], ["Zn", 0.1604, 0.8021, 0.537], ["Zn", 0.7114, 0.9104, 0.4348], ["O", 0.6118, 0.7846, 0.405], ["Zn", 0.3844, 0.6709, 0.4835], ["Zn", 0.6404, 0.7011, 0.5485], ["O", 0.8826, 0.6226, 0.7487], ["O", 0.4098, 0.9801, 0.6934], ["Zr", 0.9361, 0.2831, 0.5364], ["O", 0.7345, 0.7889, 0.8531], ["N", 0.4584, 0.5663, 0.3444], ["O", 0.4888, 0.1723, 0.2057], ["O", 0.8684, 0.8651, 0.4044], ["N", 0.1806, 0.9641, 0.5275], ["O", 0.9126, 0.9226, 0.133], ["N", 0.4403, 0.7154, 0.0996], ["O", 0.4439, 0.2383, 0.9375], ["O", 0.8964, 0.4471, 0.8871], ["O", 0.5322, 0.9053, 0.2314], ["Zr", 0.8461, 0.5538, 0.5831], ["Zn", 0.4823, 0.885, 0.384], ["N", 0.9667, 0.15, 0.2057], ["Zr", 0.5086, 0.4071, 0.4069], ["Zn", 0.8124, 0.5657, 0.142], ["Zn", 0.7166, 0.1873, 0.3962], ["O", 0.9651, 0.8131, 0.8683], ["O", 0.749, 0.5842, 0.4208], ["O", 0.5249, 0.411, 0.568], ["Zr", 0.6278, 0.9323, 0.9104], ["Zn", 0.2014, 0.6454, 0.6959], ["O", 0.8209, 0.645, 0.0031], ["O", 0.068, 0.0147, 0.0038], ["O", 0.9718, 0.6025, 0.4757], ["O", 0.6507, 0.3251, 0.3278], ["O", 0.075, 0.9232, 0.2946], ["Zr", 0.867, 0.7994, 0.7283], ["O", 0.6552, 0.6162, 0.1844], ["Zr", 0.8942, 0.0977, 0.0552], ["Zr", 0.5141, 0.5456, 0.1014], ["Zn", 0.6993, 0.3077, 0.1587], ["Zn", 0.1656, 0.2344, 0.6974], ["O", 0.8157, 0.2316, 0.6839], ["N", 0.1445, 0.5773, 0.8246], ["Zn", 0.9841, 0.3713, 0.9974], ["N", 0.2061, 0.1372, 0.3426], ["Zn", 0.8558, 0.2874, 0.8313], ["O", 0.3367, 0.8018, 0.3659], ["Zn", 0.5145, 0.8574, 0.6526], ["Zn", 0.926, 0.9547, 0.5462], ["Zn", 0.8786, 0.701, 0.3831], ["Zn", 0.5369, 0.0832, 0.5083], ["N", 0.2279, 0.1984, 0.0723], ["N", 0.2299, 0.654, 0.5435], ["O", 0.9275, 0.6405, 0.2355], ["O", 0.1806, 0.3024, 0.8436], ["O", 0.4925, 0.8327, 0.8488], ["Zn", 0.3212, 0.465, 0.2774], ["N", 0.4892, 0.7008, 0.6069], ["Zr", 0.6013, 0.0453, 0.1649], ["O", 0.8418, 0.9774, 0.6966], ["Zn", 0.713, 0.0779, 0.6645], ["Zn", 0.4103, 0.8839, 0.1028], ["Zr", 0.675, 0.3471, 0.6559]]}, "run_times": ["r²SCAN and HSE06 on the channel's crystal in our DFT code (4 atoms): 11 s on 16 vCPUs (Intel Xeon).", "melt, quench and vibrations of the glass with PET-MAD, 6 runs (128 atoms): 3,413 to 4,188 s each on 4 vCPUs (AMD EPYC).", "r²SCAN relaxation of the glass in our DFT code, 6 runs (128 atoms): 223 to 521 s each on 16 vCPUs (AMD EPYC).", "levels of the glass in our DFT code, once with HSE06 and twice with dielectric-dependent PBE0, 6 runs (128 atoms): 466 to 621 s each on 16 vCPUs (AMD EPYC).", "melt and quench of the insulator on the channel with PET-MAD, 10 runs (310 atoms): 1,434 to 2,290 s each on 16 vCPUs (AMD EPYC).", "r²SCAN relaxation of the stack in our DFT code, 10 runs (400 atoms): 517 to 1,335 s each on 16 vCPUs (AMD EPYC, Intel Xeon)."]}